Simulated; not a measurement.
{"formula": "CsLi2Cl2F", "space_group": "Cmcm", "property": "electric field gradients and quadrupole couplings", "method": {"name": "r²SCAN+rVV10", "program": "dft", "known_error": "In our tests on 74 crystals, 83 quadrupole couplings of various elements lay typically 10% from the measured ones, and within 25% four times in five, though small ones can be far off."}, "notes": ["The gradients are for atoms at rest. Vzz is the tensor's principal value of largest size. A coupling is the size of eQVzz/h, for the isotope's tabulated quadrupole moment Q (Stone, IAEA, INDC(NDS)-0833, 2021).", "The remaining notes are on the crystal's structure and ground state.", "The gap of a halide in r²SCAN+rVV10 is typically 25 to 35% too narrow, by our tests."], "structure": {"cell": {"a": 9.377, "b": 11.223, "c": 5.372}, "sites": [["Cs", "4c", 0, 0.1664, 0.25], ["Li", "8e", 0.3676, 0, 0], ["Cl", "8g", 0.2244, 0.8813, 0.25], ["F", "4c", 0, 0.5406, 0.25]], "relaxed_in": "r²SCAN+rVV10", "starting_structure": "a calculated one from the Alexandria database"}, "values": {"sites": {"Cs": {"Vzz_1e21_V_per_m2": 6.51, "asymmetry": 0.23, "isotope": "133Cs", "quadrupole_coupling_size_MHz": 0.54, "highest_NQR_line_MHz": 0.115}, "Li": {"Vzz_1e21_V_per_m2": 0.116, "asymmetry": 0.23, "isotope": "7Li", "quadrupole_coupling_size_MHz": 0.112, "highest_NQR_line_MHz": 0.057}, "Cl": {"Vzz_1e21_V_per_m2": -1.13, "asymmetry": 0.72, "Vzz_axis": "at 85° to its shortest bond (to Li)", "isotope": "35Cl", "quadrupole_coupling_size_MHz": 2.23, "highest_NQR_line_MHz": 1.21}, "F": {"Vzz_1e21_V_per_m2": -2.15, "asymmetry": 0.3}}}, "ground_state": {"method": "r²SCAN+rVV10", "program": "dft", "energy_above_hull_meV_per_atom": 71, "magnetic_order": "none"}, "notes_on_the_results": {"notes": ["By Löwdin's projections, Cl's p orbital along the axis of Vzz holds 1.87 electrons, and the two across it 1.87 each on average. These counts move charge from anions to cations, so they compare only between sites with like neighbours, and to about 0.03 electron. In our tests an imbalance of under 0.2 electron followed the gradient poorly."]}, "run_times": {"this_property": ["r²SCAN+rVV10 single point with electric field gradients (12 atoms, 128 k-points): 24 s on 4 vCPUs (Intel Xeon).", "r²SCAN+rVV10 single point (12 atoms, 128 k-points): 29 s on 4 vCPUs (Intel Xeon).", "Together these used 3.5 vCPU-minutes."]}}